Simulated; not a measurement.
{"material": "amorphous SiO₂/largely crystalline HfO₂ with an oxide layer of 75% P and 25% Pa", "family": "dipole layers between amorphous silica and largely crystalline hafnia", "design": {"dopant": "P", "codopant": "Pa", "share": 25}, "added_cations_1e14_per_cm2": {"P": 5.44, "Pa": 1.81}, "method": "Learned potentials made this structure. NEP89 quenched the two films, and PET-MAD relaxed them, and then, with every mass set to 25 u, melted the middle of the stack at 5000 K, held it at 3200 K for 4.5 ps, cooled it to 1400 K in 9 ps and then to 100 K, and relaxed it. r²SCAN at 500 eV (PAW, Γ point, dipole correction) then relaxed it for up to 12 steps, towards 0.12 eV/Å. Atoms tagged 0 stayed where the potentials put them, and those tagged 2 moved as one body. The undoped stacks' and crystalline oxides' values were calculated beforehand in the DFT code, with the same PAW files. A threshold shift is the vacuum step of a blank, which is the same stack with a layer of HfO₂, less this stack's. In trials with P alone, no chain of bonds joined the silica to the hafnia in 3 of 16 cells. The shift of such a cell is that of two separate faces with the oxide between them, and not of a bonded gate stack.", "check_against_measurements": "This method missed its check: for six elements, differences between mean shifts were 0.32 V off, where 0.25 was allowed and predicting no change gives 0.44. That supports a large change's direction, and not its size. The other quantities are unchecked. No measured shift was compared for P. No measured shift was compared for Pa.", "limits": "There is no silicon channel, gate metal or fixed charge, and the layer was put at the interface by hand. The potentials have no explicit long-range electrostatics. PET-MAD's energies favour large dipoles more than r²SCAN's do, so it probably exaggerates differences between layers. The slab's free faces can set its gap. The melt's height is fixed by an assumed volume for each oxide, which the added thickness mostly repeats.", "note": "This is one small glass. Its step scatters from glass to glass by 0.6 to 1.2 V, depending on the layer, so only the mean of many is a prediction. A state's shares are as the DFT code divides it among the atoms, and another division would give other shares.", "zero_of_the_shifts": "The blank only adds HfO₂ to HfO₂, which should shift nothing, yet its vacuum step lies 0.26 ± 0.05 V from that of the stack with no layer, for an unknown cause. So the zero of these shifts is unsure by about that much, and those from the blank were mostly more negative than the measured ones.", "threshold_shift_of_all_cells_V": {"mean": -0.594, "standard_error": 0.094, "cells": 126, "mean_from_the_stack_with_no_layer": -0.326}, "r2SCAN": {"vacuum_step_hafnia_less_silica_eV": -2.85, "slab_gap_eV": 2.966, "highest_filled_state_shares": {"Si": 0.0, "O": 0.93, "Hf": 0.0, "P": 0.06, "Pa": 0.0}, "lowest_empty_state_shares": {"Si": 0.0, "O": 0.1, "Hf": 0.01, "P": 0.0, "Pa": 0.89}, "threshold_shift_V": 0.448, "largest_force_left_eV_per_angstrom": 0.063, "dopants": {"P": {"effective_coordination_number": 3.81, "oxygen_bond_angstrom": 1.53, "share_of_its_oxygens_on_Si": 0.05, "share_of_its_oxygens_on_Hf": 0.57}, "Pa": {"effective_coordination_number": 5.02, "oxygen_bond_angstrom": 2.148, "share_of_its_oxygens_on_Si": 0.33, "share_of_its_oxygens_on_Hf": 0.5}}, "Si_O_Si_bridges": 45, "oxygens_on_one_Si": 6, "O_O_bonds": 0}, "structure_from_the_learned_potentials": {"cell_angstrom": [10.5, 10.5, 30.0], "elements": "Si O O O O O Si Si Si O O Si O O O O Si O Si O O Si Si O O O Si O O Si O O Si Si O Si O Si O O Si Si Si O O O O O Si O O O O O O O O O Si O O O Si O Si O Si O O O Si O Hf Hf Hf O O O O O O O O O O O O Hf Hf Hf O O Hf Hf Hf O Hf Hf O Hf Hf O O O O O Hf O O O Hf Hf O Hf O O O Hf O Hf O O O O O O O O Hf O O O O O O Hf Hf Hf O Hf O O O O O P Pa P O O O O O O O Pa O O O P P P O O O O P O O O O O", "tags": "1110001011101001010110000001010001111000110010010101001010110110100101012222112221122111111211222121212111221111211122122111122222122121222111221111111111111111111111111111", "positions_angstrom": [[9.8, 5.892, 11.139], [9.086, 5.247, 9.827], [4.12, 10.211, 9.688], [1.648, 9.165, 5.59], [3.771, 7.743, 5.213], [7.476, 1.032, 5.854], [2.662, 2.278, 12.351], [8.667, 5.42, 8.267], [5.993, 4.667, 14.47], [1.565, 1.072, 12.269], [5.8, 3.957, 10.875], [5.131, 8.196, 6.0], [10.125, 9.605, 12.438], [7.151, 5.95, 8.147], [3.136, 3.356, 7.156], [6.014, 6.653, 11.2], [9.757, 3.975, 6.244], [9.352, 5.151, 12.515], [4.71, 3.02, 7.128], [3.841, 2.221, 11.181], [1.999, 4.266, 9.345], [0.182, 9.459, 6.207], [2.316, 7.725, 5.909], [6.136, 0.165, 7.876], [9.752, 8.157, 5.869], [8.655, 4.036, 7.433], [6.038, 0.501, 6.316], [2.034, 9.318, 11.213], [9.465, 2.635, 5.439], [2.109, 4.788, 10.88], [4.958, 1.707, 6.19], [1.26, 6.576, 5.49], [10.224, 6.617, 6.054], [3.539, 9.065, 10.703], [3.253, 2.344, 13.868], [5.191, 2.554, 10.298], [8.981, 3.575, 14.96], [5.891, 5.716, 7.158], [1.317, 1.88, 8.457], [0.708, 3.971, 6.961], [5.74, 10.411, 9.425], [5.16, 5.302, 11.555], [0.189, 0.71, 8.616], [9.818, 6.382, 7.626], [7.398, 8.694, 12.387], [0.458, 9.828, 7.782], [9.933, 0.17, 5.491], [6.127, 1.218, 10.341], [9.016, 1.282, 6.207], [1.837, 3.629, 11.97], [6.062, 6.858, 5.984], [0.069, 0.339, 10.173], [9.345, 1.273, 7.828], [4.539, 5.926, 8.049], [3.519, 7.682, 9.846], [2.402, 7.455, 7.519], [9.361, 7.439, 11.288], [9.585, 5.311, 5.316], [0.791, 10.339, 11.552], [3.597, 5.38, 11.124], [4.741, 8.423, 7.57], [4.686, 8.829, 11.858], [9.011, 8.399, 12.561], [5.104, 2.772, 8.672], [6.176, 8.283, 11.394], [5.697, 9.625, 5.493], [1.774, 3.389, 8.027], [0.924, 5.871, 11.033], [5.662, 4.224, 6.558], [5.196, 5.127, 13.162], [3.788, 7.325, 8.326], [6.469, 9.06, 9.978], [4.388, 4.525, 24.347], [7.889, 9.777, 24.366], [6.138, 1.86, 23.251], [7.888, 0.745, 22.973], [2.669, 7.49, 21.129], [9.215, 10.205, 20.141], [6.14, 8.483, 24.735], [4.39, 3.272, 22.763], [7.892, 8.527, 22.78], [6.03, 6.85, 17.314], [0.231, 1.663, 19.356], [6.136, 5.672, 24.78], [6.135, 0.426, 24.787], [0.955, 6.265, 19.706], [6.161, 2.085, 21.035], [2.982, 6.275, 19.388], [4.09, 9.124, 20.682], [6.16, 6.17, 19.359], [6.068, 4.604, 20.821], [4.388, 0.744, 22.965], [9.522, 6.015, 18.882], [1.202, 3.61, 20.569], [4.388, 9.779, 24.362], [0.888, 0.746, 22.966], [0.888, 4.526, 24.353], [7.819, 3.59, 20.623], [4.391, 8.524, 22.779], [6.022, 0.954, 19.28], [7.887, 4.525, 24.351], [6.156, 9.804, 20.577], [2.638, 0.429, 24.783], [6.708, 0.108, 17.53], [6.471, 7.178, 21.163], [5.034, 2.529, 18.698], [2.64, 7.115, 23.26], [9.635, 3.233, 24.726], [9.757, 4.406, 20.394], [2.176, 5.987, 17.096], [4.366, 3.468, 20.408], [0.851, 8.224, 20.582], [9.641, 8.485, 24.736], [7.793, 8.599, 20.7], [7.78, 4.913, 19.017], [4.136, 0.172, 19.36], [7.889, 6.0, 22.967], [9.638, 1.863, 23.255], [4.592, 7.585, 19.581], [9.64, 7.116, 23.261], [2.64, 5.674, 24.78], [2.64, 2.071, 21.119], [2.035, 9.842, 20.344], [7.856, 7.539, 18.985], [2.785, 4.789, 20.898], [2.64, 3.233, 24.718], [0.884, 3.273, 22.769], [9.64, 0.428, 24.787], [2.638, 1.862, 23.249], [7.888, 3.273, 22.766], [0.847, 10.291, 17.763], [9.638, 5.673, 24.781], [0.89, 5.998, 22.967], [9.534, 7.458, 21.116], [0.889, 8.524, 22.779], [9.203, 5.563, 14.407], [0.888, 9.78, 24.362], [6.139, 7.116, 23.259], [6.137, 3.231, 24.72], [2.247, 0.994, 18.939], [2.914, 1.145, 17.038], [9.112, 7.595, 13.998], [4.39, 5.998, 22.962], [2.638, 8.486, 24.733], [2.31, 3.075, 18.966], [9.394, 1.201, 19.917], [3.767, 2.598, 15.969], [0.082, 9.064, 17.391], [6.696, 3.205, 14.138], [3.388, 7.803, 15.676], [7.757, 1.565, 15.787], [8.15, 1.841, 19.224], [0.949, 8.172, 16.364], [5.337, 1.079, 15.64], [6.894, 9.66, 15.271], [7.492, 7.752, 16.36], [9.248, 9.255, 16.72], [1.827, 3.653, 16.178], [0.542, 5.554, 15.272], [6.66, 0.459, 16.025], [1.092, 4.908, 16.526], [8.066, 2.464, 14.426], [10.398, 8.176, 18.653], [9.366, 1.995, 21.234], [2.632, 8.032, 18.171], [4.945, 4.349, 15.653], [2.406, 7.615, 16.725], [0.122, 4.696, 17.673], [8.497, 1.588, 13.349], [8.962, 6.423, 16.829], [4.455, 5.047, 18.934], [7.156, 5.768, 14.814]]}, "structure_after_r2SCAN": {"cell_angstrom": [10.5, 10.5, 30.0], "elements": "Si O O O O O Si Si Si O O Si O O O O Si O Si O O Si Si O O O Si O O Si O O Si Si O Si O Si O O Si Si Si O O O O O Si O O O O O O O O O Si O O O Si O Si O Si O O O Si O Hf Hf Hf O O O O O O O O O O O O Hf Hf Hf O O Hf Hf Hf O Hf Hf O Hf Hf O O O O O Hf O O O Hf Hf O Hf O O O Hf O Hf O O O O O O O O Hf O O O O O O Hf Hf Hf O Hf O O O O O P Pa P O O O O O O O Pa O O O P P P O O O O P O O O O O", "tags": "1110001011101001010110000001010001111000110010010101001010110110100101012222112221122111111211222121212111221111211122122111122222122121222111221111111111111111111111111111", "positions_angstrom": [[9.915, 5.959, 11.026], [9.135, 5.255, 9.804], [4.144, 10.229, 9.7], [1.648, 9.165, 5.59], [3.771, 7.743, 5.213], [7.476, 1.032, 5.854], [2.73, 2.336, 12.285], [8.667, 5.42, 8.267], [6.257, 4.661, 14.225], [1.624, 1.142, 12.236], [5.895, 3.967, 10.81], [5.131, 8.196, 6.0], [10.185, 9.659, 12.433], [7.151, 5.95, 8.147], [3.136, 3.356, 7.156], [6.096, 6.665, 11.097], [9.757, 3.975, 6.244], [9.484, 5.202, 12.389], [4.71, 3.02, 7.128], [3.879, 2.272, 11.112], [2.02, 4.264, 9.336], [0.182, 9.459, 6.207], [2.316, 7.725, 5.909], [6.136, 0.165, 7.876], [9.752, 8.157, 5.869], [8.655, 4.036, 7.433], [6.038, 0.501, 6.316], [2.089, 9.361, 11.246], [9.465, 2.635, 5.439], [2.183, 4.829, 10.837], [4.958, 1.707, 6.19], [1.26, 6.576, 5.49], [10.224, 6.617, 6.054], [3.574, 9.074, 10.703], [3.428, 2.39, 13.752], [5.252, 2.566, 10.268], [9.254, 3.626, 14.812], [5.891, 5.716, 7.158], [1.317, 1.88, 8.457], [0.708, 3.971, 6.961], [5.755, 10.431, 9.414], [5.244, 5.318, 11.442], [0.189, 0.71, 8.616], [9.818, 6.382, 7.626], [7.468, 8.705, 12.267], [0.458, 9.828, 7.782], [9.933, 0.17, 5.491], [6.17, 1.221, 10.341], [9.016, 1.282, 6.207], [1.91, 3.709, 11.972], [6.062, 6.858, 5.984], [0.095, 0.346, 10.175], [9.345, 1.273, 7.828], [4.539, 5.926, 8.049], [3.522, 7.698, 9.846], [2.402, 7.455, 7.519], [9.477, 7.507, 11.18], [9.585, 5.311, 5.316], [0.851, 10.395, 11.542], [3.683, 5.396, 11.04], [4.741, 8.423, 7.57], [4.752, 8.816, 11.829], [9.081, 8.456, 12.432], [5.104, 2.772, 8.672], [6.223, 8.287, 11.308], [5.697, 9.625, 5.493], [1.774, 3.389, 8.027], [1.034, 5.956, 10.951], [5.662, 4.224, 6.558], [5.294, 5.149, 13.054], [3.788, 7.325, 8.326], [6.5, 9.07, 9.909], [4.541, 4.69, 23.78], [8.041, 9.942, 23.798], [6.291, 2.025, 22.683], [8.041, 0.91, 22.405], [2.845, 7.649, 20.585], [9.372, 10.382, 19.55], [6.293, 8.648, 24.167], [4.542, 3.436, 22.195], [8.045, 8.691, 22.212], [6.162, 6.978, 16.79], [0.406, 1.884, 18.87], [6.289, 5.837, 24.212], [6.288, 0.591, 24.219], [1.138, 6.445, 19.203], [6.32, 2.231, 20.455], [3.158, 6.45, 18.826], [4.269, 9.259, 20.144], [6.32, 6.298, 18.786], [6.207, 4.728, 20.229], [4.541, 0.909, 22.398], [9.71, 6.175, 18.36], [1.368, 3.754, 19.993], [4.541, 9.944, 23.794], [1.041, 0.91, 22.398], [1.041, 4.691, 23.785], [7.974, 3.746, 20.057], [4.544, 8.689, 22.211], [6.206, 1.067, 18.746], [8.04, 4.689, 23.783], [6.329, 9.931, 20.028], [2.791, 0.594, 24.216], [6.923, 0.124, 17.062], [6.649, 7.319, 20.595], [5.253, 2.634, 18.051], [2.793, 7.279, 22.692], [9.788, 3.398, 24.158], [9.93, 4.555, 19.869], [2.449, 6.299, 16.64], [4.5, 3.586, 19.791], [1.02, 8.375, 20.04], [9.794, 8.65, 24.168], [7.961, 8.731, 20.116], [7.968, 5.07, 18.478], [4.308, 0.381, 18.938], [8.042, 6.165, 22.4], [9.79, 2.028, 22.687], [4.769, 7.717, 19.038], [9.793, 7.281, 22.693], [2.793, 5.838, 24.213], [2.775, 2.234, 20.583], [2.2, 9.992, 19.866], [8.011, 7.69, 18.398], [2.946, 4.928, 20.297], [2.792, 3.398, 24.15], [1.037, 3.437, 22.201], [9.792, 0.593, 24.219], [2.791, 2.027, 22.681], [8.041, 3.438, 22.198], [0.889, 10.496, 17.307], [9.791, 5.838, 24.213], [1.043, 6.162, 22.399], [9.689, 7.606, 20.548], [1.042, 8.688, 22.211], [9.413, 5.589, 14.258], [1.041, 9.944, 23.794], [6.292, 7.28, 22.691], [6.29, 3.396, 24.152], [2.377, 1.064, 18.455], [3.123, 1.081, 16.621], [9.147, 7.656, 13.88], [4.543, 6.163, 22.394], [2.791, 8.65, 24.165], [2.604, 3.143, 18.411], [9.545, 1.38, 19.349], [4.021, 2.66, 15.794], [0.204, 9.24, 16.886], [7.054, 3.29, 13.757], [3.604, 8.15, 15.218], [8.044, 1.552, 15.344], [8.327, 2.021, 18.623], [1.146, 8.426, 15.861], [5.596, 1.217, 15.223], [7.049, 9.732, 14.783], [7.66, 7.851, 15.857], [9.377, 9.389, 16.21], [2.232, 3.95, 15.75], [0.851, 5.772, 14.833], [6.883, 0.521, 15.561], [1.429, 5.154, 16.079], [8.414, 2.555, 14.089], [10.55, 8.319, 18.125], [9.457, 2.138, 20.68], [2.796, 8.354, 17.715], [5.344, 4.259, 15.489], [2.617, 7.949, 16.255], [0.47, 4.893, 17.23], [8.975, 1.802, 12.983], [9.193, 6.516, 16.354], [4.6, 5.18, 18.372], [7.354, 5.81, 14.564]]}, "run_times": ["melt and quench of 2 cells with the learned potential PET-MAD, 64 runs (172 atoms): 2,131 to 17,304 s each on 4 vCPUs (AMD EPYC, Intel Xeon).", "r²SCAN relaxation, 128 runs (172 atoms): 285 to 2,963 s each on 16 vCPUs (AMD EPYC, Intel Xeon).", "HSE06 single point, 4 runs (172 atoms): 396 to 627 s each on 16 vCPUs (AMD EPYC)."]}